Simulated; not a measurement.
{"formula": "GeI2", "space_group": "P-3m1", "property": "an insulator's gap by self-consistent GW, the same whatever the starting functional", "method": {"name": "QSGW, starting from the crystal as relaxed in r²SCAN+rVV10", "program": "VASP 6.6.1; our DFT code", "as_run": ["QSGW, by VASP on top of our DFT code's G₀W₀, on the structure that r²SCAN+rVV10 relaxed in our DFT code, without spin–orbit coupling or phonons. Starting from HSE06, the levels and orbitals are iterated in both G and the screening."], "by_quantity": ["band gap, least direct gap: QSGW"], "in_general": "Quasiparticle self-consistent GW iterates the levels and orbitals until they reproduce themselves, so it doesn't depend on the starting functional. Its screening lacks the attraction between electrons and holes and is too weak, so its gaps were 0.55 eV wider than measured ones on average over 154 crystals (Großmann and colleagues, 2025). Spin–orbit coupling and phonons, which both narrow gaps, are left out. Our DFT code calculates the first step and VASP the further cycles. Our own scripts extrapolate the first step in plane waves and k-points, add the cycles' change, corrected for their coarse mesh, and interpolate onto denser bands."}, "notes": ["QSGW, by VASP on top of our DFT code's G₀W₀, on the structure that r²SCAN+rVV10 relaxed in our DFT code, without spin–orbit coupling or phonons. Starting from HSE06, the levels and orbitals are iterated in both G and the screening."], "structure": {"cell": {"a": 4.223, "c": 6.895}, "sites": [["Ge", "1a", 0, 0, 0], ["I", "2d", "1/3", "2/3", 0.2534]], "relaxed_in": "r²SCAN+rVV10", "starting_structure": "a calculated one from the Materials Cloud three-dimensional crystals database, as copied in the data set Massive Atomic Diversity"}, "values": {"band_gap_by_QSGW_in_eV": 3.13, "least_direct_gap_by_QSGW_in_eV": 3.16}, "notes_on_the_results": {"notes": ["Band gap by QSGW: 3.13 eV, indirect, from a point near k = (0.11, 0.01, 0.41) to A. At their nearest, the two edges' k-points lie 0.21 Å⁻¹ apart. The least direct gap is 3.16 eV, at A. Here k is in the reciprocal axes of the conventional cell.", "Between the two edge states HSE06 gives a gap of 2.58 eV, one step of GW from it gives 2.96 and QSGW gives 3.13.", "Spin–orbit coupling narrows r²SCAN's gap by 0.14 eV, which isn't included."], "on_the_method": {"caveats": ["The numerical error is about ±0.09 eV, its largest part from the first step's extrapolations."], "uncertainty_of_the_calculation": {"band gap": "0.09 eV"}}}, "run_times": {"this_calculation": ["Our DFT code, G₀W₀@HSE06 quasiparticle energies with their ground state, 2 runs (3 atoms, 266 bands, 100 eV screening cutoff): 16 s (24 k-points) and 30 s (72 k-points) on 4 vCPUs (AMD EPYC).", "Our DFT code, G₀W₀@r²SCAN quasiparticle energies with their ground state, 4 runs (3 atoms, 2×2×2 k-mesh): from 4 s (266 bands, 100 eV screening cutoff) to 24 s (1,038 bands, 260 eV screening cutoff) on 4 vCPUs (AMD EPYC), summing to 46 s.", "Our DFT code, r²SCAN+rVV10 single point with band energies (3 atoms, 144 k-points, bands at 10 k-points): 4 s on 4 vCPUs (AMD EPYC).", "Our DFT code, r²SCAN single point, 2 runs (3 atoms): 5 s (144 k-points) and 5 s (450 k-points) on 4 vCPUs (AMD EPYC).", "Our DFT code, r²SCAN single point with band energies, 5 runs (3 atoms, 144 k-points): from 4 s (bands at 70 k-points) to 5 s (bands at 15 k-points) on 4 vCPUs (AMD EPYC), summing to 21 s.", "Our DFT code, r²SCAN+SOC single point with band energies (3 atoms, 144 k-points, with a search for the band edges over many further k-points): 23 s on 4 vCPUs (Intel Xeon)."]}}